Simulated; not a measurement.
{"fragment": "N2", "formula": "N2", "covered_by": "CO*, 8 in the cell, or 7.9 a nm²", "face": "Ru(0001)", "about": "Part of a network of reactions for the thermal atomic layer deposition of Ru on itself. The slab was cut from the crystal at rev-vdW-DF2's lattice (a = 2.711, c = 4.276 Å), and is 6.4 Å thick, with its lowest 50% of atoms held. In rev-vdW-DF2's tests of this slab with Cl, CO and an adatom, a finer k-mesh than the energies' moved an energy of adsorption by up to 0.01 eV (0.5%), a wider cell (where the site was the same) by 0.01 eV (0.6%), and more held layers by 0.07 eV (3.3%), where the percentages are of those energies' mean size.", "method": "Plane-wave PAW DFT in our DFT code. rev-vdW-DF2 made the structures and vibrations, from starts that learned potentials proposed, and r²SCAN+rVV10, optB88-vdW and RPBE are single points on those structures. optB88-vdW is close kin to rev-vdW-DF2, so their agreement shows little. RPBE has no dispersion, so it binds large fragments too weakly, to the slab and to each other. A star marks what is adsorbed. Energies are electronic, with no zero-point energy unless they say so. PET-MAD ran with D3 dispersion. The slab is Ru64, with its lowest 32 atoms held, in a cell of 1.02 nm² by 22.5 Å, with a dipole correction. Its k-mesh is 2×2 shifted for structures and 3×3 shifted for energies, which are extrapolated from a Gaussian smearing of 0.2 eV. Each energy had a search for lower electronic states. rev-vdW-DF2's also tested for a magnet, and the other methods have spin only where it found one. In a bond or a structure the slab's atoms are marked (s) and the layer's (l), and z is from the slab's highest atom under the layer alone. Atoms count as bonded within 1.22 times the sum of their covalent radii plus 0.1 Å, and hollows of different stacking aren't told apart. Wavenumbers are with the slab held still, so by the reduced mass the stretch of a bond to one of its atoms is too low, by up to about half where that atom is much the lighter. The layer is held still too, so the stretch of a heavy atom's bond to one of its light atoms can be several times too low. The layer's copies are spectators, and whatever the equation names is added to them. Every structure has that same count, which stay whole on the slab but are arranged anew, and its energy is taken against the layer alone, as its own search arranged it, which needn't be the lowest way. What is added can squeeze the spectators into the rest of a small cell, which can cost more than on a wide face at this coverage. Only a metal atom that is added, bare or in a complex, may bond to spectators, and not if one of its ligands is their like. Any other bond to one counts as another species, and so as another step. Whether such a layer would form, or last at a process's temperature, isn't tested here.", "the_layer_alone_in_rev-vdW-DF2": {"copies_by_their_bonds": {"C to 1 Ru": 8}}, "known_errors": ["Against 9 binding energies of H, O and small molecules on Ru, Rh and Ir, derived from measurements, the mean absolute error was 0.33 eV (29% of the mean size) in rev-vdW-DF2, 0.49 (43%) in r²SCAN+rVV10, 0.33 (29%) in optB88-vdW and 0.29 (25%) in RPBE. In rev-vdW-DF2, all of them were too strong. RPBE's error is mostly that of NH₃ and two alkanes, which it binds too weakly or not at all. In rev-vdW-DF2, 7 differences between them of over 0.2 eV (0.61 on average) were 25% off, and 100% had the right sign. So rev-vdW-DF2 missed our pass mark (0.2 eV and 25%, with differences under 50% off and 85% right in sign). Trends between faces are barely tested. No measured case had a halogen, a precursor or a large ligand, or was on Mo or a compound.", "That check is of clean faces. Among spectators only two values were checked, water's binding among O on Ru and CO's barrier to burning among O on Rh (with 0.44 of a layer, against the measured 0.5), and the mean absolute error was 0.18 eV (20% of the mean size) in rev-vdW-DF2, 0.33 (37%) in r²SCAN+rVV10, 0.18 (21%) in optB88-vdW and 0.27 (30%) in RPBE. These are too few for a pass.", "A lower arrangement may exist. A fragment that is no step's reactant has seldom had such a start.", "Of 161 random states and tops on covered faces, a search twice as long from another seed found one lower by over 0.1 eV for 29 (18%), by 1.12 eV at most, and only a higher one for 25. It found one for 1 of the 2 that had none.", "In 14 random cases with no spin in the narrower cells, VASP's r²SCAN+rVV10 gave the saddles' heights over their two ends within 0.008 eV of this program's on average (1.0% of their mean size), and 0.04 eV at worst."], "search": "The learned potential PET-MAD relaxed 56 starts, and then 48 changes to the lowest. Another learned potential relaxed the lowest again. DFT relaxed 5 of the proposed structures.", "reaction": "N2(g) → N2*", "its_energy_eV": {"covered": {"rev-vdW-DF2": -0.66, "r²SCAN+rVV10": -0.63, "optB88-vdW": -0.45, "RPBE": 0.63, "range": "1.29 eV, 218% of their mean size (0.21 eV without RPBE)", "signs": "differ, but only by RPBE's"}, "clean": {"rev-vdW-DF2": -0.74, "r²SCAN+rVV10": -0.84, "optB88-vdW": -0.73, "RPBE": -0.31}}, "rise_from_the_clean_face_eV": {"rev-vdW-DF2": 0.08, "r²SCAN+rVV10": 0.21, "optB88-vdW": 0.28, "RPBE": 0.94, "range": "0.86 eV, 228% of their mean size (0.20 eV without RPBE)", "signs": "agree"}, "in_rev-vdW-DF2": {"bonded": "N to 1 Ru", "bonded_on_the_clean_face": "N to 1 Ru", "bonds_to_the_slab_Å": {"N2–Ru(s)": [2.02]}, "own_bonds_Å": {"N1–N2": 1.11}, "bader_charge_e": -0.12, "bader_charges_e": {"N1": 0.13, "N2": -0.25}, "work_function_eV": {"the_layer_alone": 6.34, "with_it": 6.63}, "wavenumbers_cm-1": "95 120 289 329 349 2193", "to_the_nearest_spectators_Å": ["N1–O(l) 3.02", "N2–C(l) 3.02", "N2–O(l) 3.14"], "structure_Å": "N1 0.00 0.00 3.09; N2 0.00 -0.02 1.97; Ru(s) 0.01 -0.06 -0.05; O(l) -0.01 2.97 2.54; C(l) 0.00 -3.00 1.50; O(l) 2.72 -1.47 2.55"}, "run_times": ["a search for a fragment's layers with the learned potential PET-MAD (104 atoms): 2,716 s on 16 vCPUs (AMD EPYC).", "anneals by molecular dynamics, and relaxations with a learned potential, and not DFT (80 atoms): 136 s on one shared H100.", "relaxations with a learned potential, and not DFT, 2 runs (80 to 82 atoms): 2 to 3 s each on one shared H100.", "rev-vdW-DF2 relaxation of a slab in our DFT code, 9 runs (80 to 82 atoms): 68 to 221 s each on 16 vCPUs (AMD EPYC).", "rev-vdW-DF2 single point on a slab in our DFT code, with a search for lower electronic states, 3 runs (80 to 82 atoms): 24 to 346 s each on 16 vCPUs (AMD EPYC, Intel Xeon).", "a search for a fragment's poses with the learned potential PET-MAD (66 atoms): 91 s on 16 vCPUs (AMD EPYC).", "a search for a fragment's poses among spectators with the learned potential PET-MAD (82 atoms): 251 s on 16 vCPUs (AMD EPYC).", "r²SCAN+rVV10 single point on a slab in our DFT code, with a search for lower electronic states, 2 runs (80 to 82 atoms): 116 to 176 s each on 16 vCPUs (AMD EPYC).", "optB88-vdW single point on a slab in our DFT code, with a search for lower electronic states, 2 runs (80 to 82 atoms): 41 to 75 s each on 16 vCPUs (AMD EPYC).", "RPBE single point on a slab in our DFT code, with a search for lower electronic states, 2 runs (80 to 82 atoms): 36 to 48 s each on 16 vCPUs (AMD EPYC).", "rev-vdW-DF2 force constants of an adsorbate by finite differences in our DFT code (82 atoms): 184 s on 16 vCPUs (AMD EPYC)."]}